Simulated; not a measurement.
{"title": "HF breaking the Zr–N back bond of (*N)₂ZrF₂, with H₂O as the proton's relay, on β-Si₃N₄(0001) with 6.0 NH₂ and 6.0 NH per nm² (after 1 HF)", "sort": "cleavage of a back bond", "process": "chemical etching, by neutral molecules or atoms in a vacuum, with no ions, light or solvent", "equation": "(*N)₂ZrF₂ + HF(g) + H₂O(g) → (*N)ZrF₃ + *NH + H₂O(g)", "notation": "A star marks an atom that is bound to the rest of the solid, a dot a dangling bond, and (g) one molecule or atom in the gas.", "surface": "β-Si₃N₄(0001) with 6.0 NH₂ and 6.0 NH per nm². Zr took the place of the reacting Si atom. On the reacting Zr atom, F took the place of NH₂. The surface had already been through (*N)₂(*NH)ZrF + HF(g) → (*N)₂ZrF₂···*NH₂. Each earlier step gave the lowest such product that a search found, whatever its barrier. The reacting atom also has a dative bond to *NH, which the step's equation leaves out. The reacting atom also has a dative bond to *NH, which the step's equation leaves out. The reacting atom also has a dative bond to *NH₂, which the step's equation leaves out.", "molecules": ["HF, hydrogen fluoride", "H₂O, water"], "series": [{"series": "A molecule breaks one of a surface atom's bonds (the etchant: HF; the surface: β-Si₃N₄(0001) with 6.0 NH₂ and 6.0 NH per nm²; the site: 1; the bond: to *N (a back bond); the atom's end groups: F₂; the atom's bonds to the solid: 2; the earlier steps: 1 × HF; the reacting element: Zr)", "what_changes": "the proton's relay", "here": "H₂O"}, {"series": "A molecule breaks one of a surface atom's bonds (the etchant: HF; the proton's relay: H₂O; the surface: β-Si₃N₄(0001) with 6.0 NH₂ and 6.0 NH per nm²; the site: 1; the bond: to *N (a back bond); the atom's end groups: F₂; the atom's bonds to the solid: 2; the earlier steps: 1 × HF)", "what_changes": "the reacting element", "here": "Zr"}, {"series": "A molecule breaks one of a surface atom's bonds (the etchant: HF; the proton's relay: H₂O; the surface: β-Si₃N₄(0001) with 6.0 NH₂ and 6.0 NH per nm²; the site: 1; the atom's end groups at first: F; the reacting element: Zr; the kind of bond: one to the solid; the earlier steps' gas: HF)", "what_changes": "the number of earlier steps on that atom", "here": "1, (*N)₂ZrF₂, bond to *N (a back bond)"}], "method": {"slab": "The slab was cut from the bulk crystal, with five atomic planes. Its lowest layers are held at the bulk's places, and their cut bonds are capped with H. Its top was annealed with the learned potential PET-MAD-S 1.6, and r²SCAN+rVV10 then chose among several forms. For this record DFT relaxed all but the 60 held atoms of the slab's 159 (ZrSi₄₄N₆₈H₄₄F₂), in a periodic cell of 13.16 by 13.16 Å at 120° (1.50 nm²) that is 25 Å high. The cell's sides and the held atoms' places were set beforehand, with our DFT code, another plane-wave PAW code.", "dft": "Plane-wave PAW DFT in VASP 6.6.1, with a cutoff of 500 eV, the Γ point alone, Gaussian smearing of 0.01 eV and a dipole correction. Each gas is one molecule in a box, at the same cutoff. The PAW datasets are VASP's F_GW_new, H_GW, N_GW_new, O_GW_new, Si and Zr_sv_GW, whose projectors are applied in real space on slabs. Structures were converged on r²SCAN+rVV10's own forces, to 0.03 eV/Å unless a doubt says otherwise, by our optimiser, in which a learned potential only chooses the next point. Each energy is then a single point from a fresh start, with its total moment held at a whole number. Where a closed shell on a slab had orbitals that polarise easily, or a narrow gap, a start with opposed moments was tried too, and a triplet if that won, if the gap was narrow or, in r²SCAN+rVV10, if one atom had filled and empty levels close together. A molecule with a small gap was tried at other total moments. Other methods began from r²SCAN+rVV10's moments, and on a slab kept an open shell's total. The lowest state is given, and that search can miss a lower one. The values in HSE06-D3(BJ), rev-vdW-DF2 and RPBE are such single points on r²SCAN+rVV10's structures, and not those methods' own minima or saddles. RPBE has no dispersion term, so can put a state that dispersion binds, as it does a large adsorbed molecule, far too high. Short launches in RPBE start each run, seed its spins, and print the charges of r²SCAN+rVV10's orbitals, which they then hold still. Their energies and forces, of which VASP can warn, aren't used. HSE06's exact exchange is on VASP's coarser grid (PRECFOCK = Fast), which by an estimate puts about 1% of such cases off by 0.02 to 0.05 eV, or over 10% of a small value.", "search": "Paths were searched with the potential PET-MAD (PET-MAD-S 1.6, learned from r²SCAN without spin), with D3(BJ) added. From 2 choices of reacting atoms it relaxed 128 poses with the bonds half made, tried to climb from 12 of them to saddles, and drove the bonds from 16 other starts, and found 5 paths, repeats included. 4 of the lowest paths were then tried in DFT. The record gives one that runs downhill from the gas if there is one, and otherwise the lowest, preferring those without side reactions. A lower path, or another reaction altogether, may exist. Any barrier between the gas and the path's start wasn't searched for in DFT. Beside those counts, a second search from 28 new starts, with another learned potential, offered DFT two further paths. The lowest product was also sought by a second search, from new starts. Adsorbed forms were then sought again, by 350 relaxations on PET-MAD, this time also keeping those in which a proton passes to a base. Some began on the nearby NH₂ groups, which was only tried for hydrogen halides. DFT relaxed 4 of the new forms, which gave the adsorbed complex.", "zero_point_terms": "They are harmonic, from the vibrations of 9 atoms at and around the reacting bonds, with all the others held. DFT's are from central differences of 0.03 Å, which soften the turning of an X–H, so that a free H₂'s or HF's reads up to about 200i cm⁻¹. "}, "known_errors": ["Where 17 saddles from the same search were set against experiments, mostly for small molecules on silicon and metals, r²SCAN+rVV10's energy from the gas was off by 0.38 eV on average (70% of their mean size), and too low in 16. Against seven measured activation energies of eliminations from silanes, halodisilanes and germanes in the gas, r²SCAN+rVV10 with zero-point terms was off by 0.18 eV on average (8%), and missed our mark on the changes between like reactions (0.28 eV off, or about 100% of their mean size). On those molecules ωB97M-V (7%) and CCSD(T) (5%) met our marks. The highest step of one atom's removal didn't predict the measured activation energies of eight whole etches of Si and SiO₂, and missed our mark. Three of those, all by halogens or their atoms, had a stage for which no path to a stable product was found, and the other five were off by 0.8 eV on average (about 80%). These checks, and any counts of repeated searches, are from calculations in our DFT code, another code. The quickest 26 of 28 steps that were searched afresh in both codes had the same sort of outcome, though in one a search found only a part of the path. Their r²SCAN+rVV10 barriers and other energies differed by a mean 0.018 eV (under 2%), and by at most 0.05 eV but for two reaction energies (0.13 and 0.28 eV), whose searches probably found different products. The other 2 weren't compared.", "In a random 44 steps with a whole barrier, a harder search from another seed moved that by a mean 0.04 eV (3%), and lowered no highest saddle by over 0.05 eV, but in two it found only a barrier 0.3 or 0.5 eV (5 or 48%) higher. Of eight with a partial or stray path, it lowered one by 1.05 eV (75% of those barriers' mean). Of 11 with no barrier, it gave a saddle in one. ", "Energies are electronic ones, extrapolated to no smearing, with no zero-point, thermal or entropy terms and no spin–orbit coupling. They hold for this slab and coverage, and the slab's size wasn't varied for this case.", "A lower adsorbed form may still lie nearby. ", "A surface that earlier steps prepared may not be in its lowest form. "], "doubts": ["The crystal's own narrow channels run straight through the slab, to its held back."], "reacting_bonds": {"mechanism_searched": "The reacting Zr atom gains F, and the N atom from which it parts gains H. The proton goes by way of H₂O, which takes it and gives up one of its own.", "site_and_mechanism": "by a relay", "bonds_to_form": ["Zr85–F160", "O162–H161", "N94–H163"], "bonds_to_break": ["F160–H161", "O162–H163", "Zr85–N94"]}, "outcome": "No saddle was found. The atoms were dragged into the product's bonding, and fell out of it when they were let go. So as far as it was followed, the step needs only the rise to the products apart. The rest of the way to the gas wasn't calculated. The step's largest rise is from the adsorbed complex to the path's start.", "values": [{"quantity": "rise with no saddle", "definition": "The energy of the products apart less that of the adsorbed complex. r²SCAN+rVV10 found no saddle on the way. The other methods didn't test for one.", "eV": null, "withheld_because": ["The surface after the step isn't the equation's product, since Zr85–N94 formed again as it relaxed."]}, {"quantity": "largest rise", "definition": "Each method's own largest rise from one state to a later one, between the reactants and the products, among the states that it calculated. In r²SCAN+rVV10 it's from the adsorbed complex to the path's start.", "eV": null, "withheld_because": ["The surface after the step isn't the equation's product, since Zr85–N94 formed again as it relaxed."]}, {"quantity": "adsorption energy", "definition": "The energy of the adsorbed complex less that of the reactants apart. It's negative where the gas binds, and includes a proton's move to a base. Only places near the reacting sites were searched.", "eV": {"r²SCAN+rVV10": -1.6, "HSE06-D3(BJ)": -1.41, "rev-vdW-DF2": -1.5, "RPBE": -0.72}, "agreement": "The slab's 3 methods with dispersion agree on the sign, and span 0.19 eV, or 12% of r²SCAN+rVV10's value. RPBE, without dispersion, has the same sign as r²SCAN+rVV10.", "zero_point_term_to_add_eV": {"r²SCAN+rVV10": 0.15}}, {"quantity": "reaction energy", "definition": "The energy of the products apart less that of the reactants apart. It's negative where the step releases energy. The surface after was relaxed from this path's end, and may not be in its lowest form.", "eV": null, "withheld_because": ["The surface after the step isn't the equation's product, since Zr85–N94 formed again as it relaxed."]}, {"quantity": "reaction energy to the lowest product found", "definition": "The same equation's energy, to the lowest product of a separate search over sites and conformers, which a learned potential proposed and DFT relaxed. No path to that product was calculated. This case's series take this value. Its route or site: by a relay. In it N79 is bonded to H163, Si43 and Si67; Zr85 is bonded to F158, F157, F160, N94, N148 and N99; F160 is bonded to Zr85; H163 is bonded to N79. The lowest product also has Zr85–N148 formed, and Zr85–N100 and Zr85–N103 parted, which its energy includes.", "eV": {"r²SCAN+rVV10": -1.42, "HSE06-D3(BJ)": -1.27, "rev-vdW-DF2": -1.32, "RPBE": -1.25}, "agreement": "The slab's 3 methods with dispersion agree on the sign, and span 0.15 eV, or 11% of r²SCAN+rVV10's value. RPBE, without dispersion, has the same sign as r²SCAN+rVV10."}], "notes": ["In the adsorbed complex a proton is already shared or has passed to a base, and no other bond has changed."], "states": {"about": "All of these are r²SCAN+rVV10's, unless a key names another method. An atom's number is its place in the cell, and a bonded neighbour is any atom within about 1.3 times the sum of the covalent radii, which at a saddle can be a mere contact. Energies count from the surface before the step, with any arriving gas far away. Stiff vibrations are the harmonic ones above 1300 cm⁻¹, of the atoms around the reacting bonds alone. A slab's gap and edges are those of the whole thin slab at its k-points, surface states and underside included, so they aren't the material's own. Where a molecule has no bound empty level, its LUMO is a state of its box. The dipole is the whole cell's, and is positive where its positive end is on top. Bader's charges are from VASP's smooth valence density, in basins that critic2 found, and in tests lay up to 0.23 e from those of our DFT code (about 6% of Si's, and 10% of H's). ", "in_order": [{"state": "the surface before the step", "is": "a minimum", "lengths_Å": {"Zr85–N94": 2.12}, "bonded_neighbours_Å": {"Zr85": "F157 2.00, F158 2.01, N79 2.10, N94 2.12, N99 2.30, N103 2.76, N100 2.79", "N94": "Si91 1.71, Si88 1.72, Zr85 2.12"}, "bader_charges_e": {"Zr85": 2.6, "N94": -2.14}, "gap_eV": {"r²SCAN+rVV10": 3.81, "HSE06-D3(BJ)": 4.49}, "band_edges_from_the_vacuum_eV": {"r²SCAN+rVV10": {"highest_filled": -4.74, "lowest_empty": -0.93}, "HSE06-D3(BJ)": {"highest_filled": -5.35, "lowest_empty": -0.86}}, "dipole_e_Å": 0.34}, {"state": "the first arriving gas", "is": "a molecule of HF", "lengths_Å": {"F160–H161": 0.92}, "stiff_vibrations_per_cm": [4055], "bonded_neighbours_Å": {"F160": "H161 0.92", "H161": "F160 0.92"}, "bader_charges_e": {"F160": -0.77, "H161": 0.77}, "homo_lumo_gap_eV": {"r²SCAN+rVV10": 9.72, "HSE06-D3(BJ)": 10.73}}, {"state": "the second arriving gas", "is": "a molecule of H₂O", "lengths_Å": {"O162–H163": 0.96}, "stiff_vibrations_per_cm": [1629, 3778, 3882], "bonded_neighbours_Å": {"O162": "H163 0.96, H164 0.96", "H163": "O162 0.96"}, "bader_charges_e": {"O162": -1.25, "H163": 0.62}, "homo_lumo_gap_eV": {"r²SCAN+rVV10": 7.19, "HSE06-D3(BJ)": 7.95}}, {"state": "the adsorbed complex", "is": "a minimum off the path, the lowest that was found before the step's heavy atoms react, which may lie at another site", "energy_eV": -1.6, "lengths_Å": {"O162–H161": 3.78, "F160–H161": 1.35, "O162–H163": 0.96, "H161–N150": 1.13, "H164–F157": 1.75}, "stiff_vibrations_per_cm": [1371, 1413, 1670, 1727, 3423, 3847], "bonded_neighbours_Å": {"N150": "H156 1.03, H153 1.03, H161 1.13, Si93 1.80", "F157": "Zr85 2.03", "F160": "none", "H161": "N150 1.13", "O162": "H163 0.96, H164 0.98", "H163": "O162 0.96", "H164": "O162 0.98"}, "bader_charges_e": {"N150": -1.62, "F157": -0.78, "F160": -0.82, "H161": 0.6, "O162": -1.33, "H163": 0.64, "H164": 0.69, "sum over the atoms from the gas": -0.21}, "gap_eV": {"r²SCAN+rVV10": 3.65, "HSE06-D3(BJ)": 4.65}, "dipole_e_Å": 0.15, "other_bonds_since_the_reactants": "N150–H161 formed"}, {"state": "the path's start", "is": "a minimum", "energy_eV": -1.04, "lengths_Å": {"Zr85–F160": 2.42, "O162–H161": 1.36, "N94–H163": 1.75, "F160–H161": 1.03, "O162–H163": 1.02, "Zr85–N94": 2.29}, "stiff_vibrations_per_cm": [1401, 1682, 2097, 2788, 3748], "bonded_neighbours_Å": {"Zr85": "F158 1.99, F157 1.99, F160 2.42, N79 2.11, N99 2.26, N94 2.29, N103 2.70", "N94": "Si91 1.72, Si88 1.73, Zr85 2.29", "F160": "H161 1.03, Zr85 2.42", "H161": "F160 1.03", "O162": "H164 0.97, H163 1.02", "H163": "O162 1.02"}, "bader_charges_e": {"Zr85": 2.65, "N94": -2.16, "F160": -0.8, "H161": 0.73, "O162": -1.31, "H163": 0.65, "sum over the atoms from the gas": -0.07}, "gap_eV": {"r²SCAN+rVV10": 4.01, "HSE06-D3(BJ)": 4.54}, "dipole_e_Å": 0.3}, {"state": "the path's end", "is": "no minimum, but the point to which the atoms were dragged", "energy_eV": -1.71, "lengths_Å": {"Zr85–F160": 2.04, "O162–H161": 0.96, "N94–H163": 1.02, "F160–H161": 2.08, "O162–H163": 2.71, "Zr85–N94": 2.97}, "other_bonds_since_the_reactants": "Zr85–N100 parted"}, {"state": "the surface after the step", "is": "a minimum", "lengths_Å": {"Zr85–F160": 2.04, "N94–H163": 1.03, "Zr85–N94": 2.53}, "stiff_vibrations_per_cm": [3298], "bonded_neighbours_Å": {"Zr85": "F158 1.97, F157 1.99, F160 2.04, N79 2.18, N99 2.28, N94 2.53, N103 2.55", "N94": "H163 1.03, Si88 1.77, Si91 1.77, Zr85 2.53", "F160": "Zr85 2.04", "H163": "N94 1.03"}, "bader_charges_e": {"Zr85": 2.68, "N94": -1.99, "F160": -0.77, "H163": 0.48}, "gap_eV": {"r²SCAN+rVV10": 4.05, "HSE06-D3(BJ)": 4.62}, "band_edges_from_the_vacuum_eV": {"r²SCAN+rVV10": {"highest_filled": -4.92, "lowest_empty": -0.86}, "HSE06-D3(BJ)": {"highest_filled": -5.54, "lowest_empty": -0.92}}, "dipole_e_Å": 0.2, "other_bonds_since_the_reactants": "Zr85–N100 parted"}, {"state": "the leaving gas", "is": "a molecule of H₂O", "lengths_Å": {"O162–H161": 0.96}, "stiff_vibrations_per_cm": [1637, 3784, 3887], "bonded_neighbours_Å": {"H161": "O162 0.96", "O162": "H161 0.96, H164 0.96"}, "bader_charges_e": {"H161": 0.62, "O162": -1.25}, "homo_lumo_gap_eV": {"r²SCAN+rVV10": 7.19, "HSE06-D3(BJ)": 7.96}}]}, "structures": {"about": "Positions in Å of the reacting groups and the atoms that hold them, with the vacuum along +z. The minima and saddles are r²SCAN+rVV10's. The slab is periodic in its plane, so two bonded atoms may be printed a cell apart.", "the path's start": "N79 1.92 1.29 11.53; Zr85 1.62 1.60 13.60; Si88 3.88 3.99 13.06; Si91 1.18 5.15 13.07; N94 2.20 3.81 13.42; N99 -0.37 2.53 13.07; N103 2.22 -0.96 12.98; F157 3.04 1.29 14.96; F158 0.29 0.33 14.36; F160 0.68 2.45 15.66; H161 1.42 3.05 16.05; O162 2.40 3.99 16.16; H163 2.42 4.05 15.14; H164 3.24 3.56 16.35", "the surface after the step": "N79 1.91 1.30 11.57; Zr85 1.53 1.41 13.72; Si88 3.96 4.03 13.03; Si91 1.16 5.19 13.03; N94 2.23 3.81 13.34; N99 -0.38 2.45 13.07; N103 2.16 -0.96 12.99; F157 3.22 1.03 14.71; F158 0.22 0.22 14.58; F160 1.13 2.57 15.35; H163 2.16 3.75 14.37"}, "run_times": ["r²SCAN+rVV10 relaxation in VASP, with the learned potential PET-MAD choosing the steps (157 atoms): 1,132 s on 16 vCPUs (AMD EPYC).", "r²SCAN+rVV10 single point in VASP, after a rough start in RPBE, 21 runs (157 to 164 atoms): 287 to 528 s each on 32 vCPUs (AMD EPYC, Intel Xeon).", "search for the lowest product with the learned potential PET-MAD and D3(BJ), 5 runs (159 to 164 atoms): 442 to 976 s each on 16 vCPUs (AMD EPYC).", "r²SCAN+rVV10 relaxation in VASP, with the learned potential PET-MAD choosing the steps, 22 runs (157 to 164 atoms): 298 to 2,416 s each on 32 vCPUs (AMD EPYC, Intel Xeon).", "r²SCAN+rVV10 relaxation of a molecule in VASP, with the learned potential PET-MAD choosing the steps, 3 runs (2 to 3 atoms): 74 to 112 s each on 8 vCPUs (AMD EPYC, Intel Xeon).", "r²SCAN+rVV10 single point of a molecule in VASP, after a rough start in RPBE, 3 runs (2 to 3 atoms): 84 to 94 s each on 8 vCPUs (AMD EPYC, Intel Xeon).", "relaxations with the learned potential PET-MAD and D3(BJ) (159 atoms): 790 s on 8 vCPUs (AMD EPYC).", "search for the step's paths with the learned potential PET-MAD and D3(BJ) (164 atoms): 5,725 s on 16 vCPUs (AMD EPYC).", "starts for a second search with the learned potential PET-MAD and D3(BJ) (164 atoms): 516 s on 8 vCPUs (AMD EPYC).", "searches for saddles and their ends with a learned potential, and not DFT (164 atoms): 256 s on one shared H100.", "single points on a second search's paths with the learned potential PET-MAD and D3(BJ) (164 atoms): 442 s on 4 vCPUs (AMD EPYC).", "r²SCAN+rVV10 search for saddles and their ends in VASP, with the learned potential PET-MAD choosing the steps (164 atoms): 7,342 s on 32 vCPUs (AMD EPYC).", "first guesses at the step's saddles with the learned potential PET-MAD and D3(BJ) (161 atoms): 516 s on 16 vCPUs (AMD EPYC).", "relaxations with a learned potential, and not DFT (161 atoms): 68 s on one shared H100.", "checks of the proposed structures with the learned potential PET-MAD and D3(BJ) (161 atoms): 43 s on 8 vCPUs (AMD EPYC).", "rev-vdW-DF2 single point in VASP, after a rough start in RPBE, 6 runs (159 to 164 atoms): 201 to 329 s each on 16 vCPUs (AMD EPYC, Intel Xeon).", "RPBE single point in VASP, after a rough start in RPBE, 6 runs (159 to 164 atoms): 184 to 293 s each on 16 vCPUs (AMD EPYC, Intel Xeon).", "HSE06-D3(BJ) single point in VASP, after a rough start in RPBE, 6 runs (159 to 164 atoms): 474 to 922 s each on 32 vCPUs (AMD EPYC).", "rev-vdW-DF2 single point of a molecule in VASP, after a rough start in RPBE, 3 runs (2 to 3 atoms): 34 to 61 s each on 8 vCPUs (AMD EPYC, Intel Xeon).", "RPBE single point of a molecule in VASP, after a rough start in RPBE, 3 runs (2 to 3 atoms): 19 to 22 s each on 8 vCPUs (AMD EPYC, Intel Xeon).", "HSE06-D3(BJ) single point of a molecule in VASP, after a rough start in RPBE, 3 runs (2 to 3 atoms): 25 to 30 s each on 8 vCPUs (AMD EPYC, Intel Xeon).", "r²SCAN+rVV10 force constants by finite differences in VASP, 5 runs (159 to 164 atoms): 3,247 to 9,404 s each on 32 vCPUs (AMD EPYC).", "r²SCAN+rVV10 force constants by finite differences in VASP, 3 runs (2 to 3 atoms): 263 to 537 s each on 8 vCPUs (AMD EPYC, Intel Xeon).", "search for adsorbed complexes with the learned potential PET-MAD and D3(BJ), 3 runs (164 atoms): 732 to 1,327 s each on 16 vCPUs (AMD EPYC, Intel Xeon)."]}